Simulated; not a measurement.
{"defect": "Al in place of N", "stack": "orthorhombic Hf₀.₅Zr₀.₅O₂ between TiN(111) electrodes with 5.6 more O per nm²", "series": ["The electrode's outermost N site at interface 1, in a stack of orthorhombic Hf₀.₅Zr₀.₅O₂ between TiN(111) electrodes with 5.6 more O per nm², by what takes it", "Al in place of N, in a stack of orthorhombic Hf₀.₅Zr₀.₅O₂ between TiN(111) electrodes with 5.6 more O per nm², by its depth"], "model": "The clean cell has 374 atoms and an area of 160 Å², with sides of 15.2 and 10.5 Å. It repeats the electrode and the oxide with no vacuum, so it's a shorted capacitor with two interfaces, whose outer planes of metal are 18.1 Å apart. The electrode is 7 atomic planes of rock-salt TiN(111), ending in Ti. It's strained by +1.6% and +1.3% in the plane, to fit the oxide, which has r²SCAN's lattice. The oxide has 9 O atoms beyond its formula for each interface. Its interior is polarised across the layers, from interface 2 towards interface 1, and its planes of Hf and Zr alternate. From interface 1 to 2, its planes of 12 cations have 20, 24, 25, 24, 24, 24 and 21 O atoms before, between and after them. The oxide's first layer at interface 1 is polarised the other way, which makes a head-to-head wall about 5 Å in, with an extra O atom. The learned potential PET-MAD annealed its faces from 2200 K, with springs that kept the electrode whole and the layers from mixing. r²SCAN took the lowest of 3 such stacks, tried 14 local disturbances on it (none of the last round lowered it by over 0.06 eV), and relaxed its atoms and period. It is one model, and a real interface has many structures. The Zr atoms at the head-to-head wall can trap electrons, which then count in the charge state of a defect beside them.", "method": "Plane-wave PAW DFT, with waves that fade out about a cutoff of 510 eV and end at 561, a shifted 2×2×1 k-mesh and 0.2 eV of Gaussian smearing, extrapolated to none. The meta-GGA r²SCAN relaxed all the atoms. The screened hybrid HSE06, the meta-GGA LAK and the GGA PBEsol are single points on its structures. Each functional's last run had a search for lower electronic states, and a free spin unless a note says otherwise. A hybrid gives the oxide the widest gap of these, and is the least suited to the metal. The learned potential PET-MAD relaxed 31 starts at this site. r²SCAN relaxed 3 of the resulting forms. Before r²SCAN's lowest form was chosen, another learned potential relaxed 64 distortions of the best so far, and r²SCAN relaxed 3 of the new forms that it gave. The lattice is the clean stack's. Every formation energy includes r²SCAN's step to a 4×4×1 mesh, which is −0.02 eV. The oxide's band edges are its bulk's in the same functional, lined up by the potential at its inner atoms. The cell is neutral, so any charge on the defect comes from the electrodes, whose Fermi level sets it. Every value is for this cell's 6.3 × 10¹³ defects per cm², with no correction to a lone defect. Inside the oxide that density favours smaller charges, lowers a positive defect's levels and raises a negative one's. No value has vibrations or temperature.", "known_errors": "Against 10 measured barriers for electrons, in stacks with stoichiometric interfaces, HSE06 was 1.34 eV off on average (42% of their size), mostly too low. That failed our check, as it did no better between like cases than predicting no change. Against 8 measured barriers for electrons, in stacks with oxidised interfaces, HSE06 was 0.80 eV off on average (25% of their size), mostly too low. That failed our check, as it did no better between like cases than predicting no change. A defect's shift of the barrier had the measured sign in 9 of 9 cases in HSE06, as a median over sites, though 7 of those medians were under 0.1 eV. No formation energy or size of a shift was checked. Where this model's barriers differ from a real gate's, a defect inside the oxide can take another charge there, and its energy differs by about its charge times that. In r²SCAN, doubling the cell's area (at one k-point) lowered the formation energies of charged defects inside the oxide by 0.07 to 0.21 eV in HfO₂ (four cases, averaging 3.5% of their mean size) and by 0.4 to 0.5 eV in SiO₂ (three, 23%). It moved two in amorphous Al₂O₃ by −0.1 and +0.7 eV, the second of which had rebuilt the small cell's glass, and two at an interface by up to 0.06 eV. A harder search, from other random starts, agreed within 0.02 eV in 22 of 23 sampled cases, and lowered one O vacancy in a glass by 1.4 eV (23%). Both used only PET-MAD. Further starts from another learned potential lowered 5 of 50 cases by over 0.1 eV, by a median of 0.4 eV (19%) and up to 4.8, and the method says whether this case had those. No search annealed, so a lower form can still be missed, above all in a glass.", "notes": ["In LAK, r²SCAN and PBEsol the oxide's inner atoms hold a little charge at the Fermi level, in the tails of the electrode's states or in states of their own.", "The clean oxide has filled states of its own in its gap, 1.1 eV under the Fermi level in r²SCAN.", "With a free spin HSE06 makes a false magnet of this electrode (0.19 μB on its average atom), so its values here have no spin."], "conventions": "A formation energy exchanges atoms with fcc Al and N₂ molecules. A solid element has its r²SCAN structure and no spin, and a hybrid's energy for a metal is a doubtful zero. Edges and peaks count from the Fermi level, and the near atoms' places from the defect, with z rising through the oxide from interface 1 to 2. The barrier runs from the Fermi level to the oxide's conduction edge. The bands' shift fades towards a far electrode because the two are shorted. The barrier's shift follows that of the bands back to the nearer interface, and a positive one raises the electrode's effective work function.", "the_site_in_the_clean_stack_in_r²SCAN": [{"atom": "N102", "bonds_angstrom": ["Ti 2.05", "Ti 2.06", "Ti 2.07", "Ti 2.10", "Ti 2.11", "Ti 2.12"], "bader_charge": -1.89}], "electron_barrier_of_the_clean_interface_eV": {"HSE06": 0.32, "LAK": 0.12, "r²SCAN": 0.15, "PBEsol": 0.09}, "agreement_of_the_functionals": {"formation_energy": "the same sign in all, with a spread of 0.92 eV, or 13% of its mean size", "shift_of_the_barrier": "within 0.02 eV of zero in some, with a spread of 0.04 eV"}, "relaxed_structure": {"r²SCAN": {"bonds_angstrom": {"Al375": {"O363": 1.85, "N105": 1.95, "N101": 2.04, "O361": 2.11, "Ti123": 2.96}}, "new_bonds_between_host_atoms_angstrom": {"Ti122–O147": 2.23, "Ti122–O170": 2.15, "Ti122–O173": 2.14, "Ti122–O183": 2.22, "Ti122–O184": 2.19, "Ti122–Zr196": 2.62}, "broken_bonds_angstrom": {"N101–Ti122": 4.64, "N105–Ti122": 3.57, "Ti122–O144": 3.89, "O147–Hf158": 2.89, "Hf158–O363": 3.38}, "largest_move_of_a_host_atom_angstrom": {"within 5 Å": 3.02, "beyond": 0.27}, "near_atoms_angstrom": {"Al375": [0.0, 0.0, 0.0], "O363": [-0.2, -1.34, 1.27], "N105": [1.43, -0.93, -0.94], "N101": [-1.54, -0.94, -0.95], "O361": [1.46, 0.77, 1.32], "O144": [-1.96, 0.87, 1.71], "Ti127": [1.24, 2.5, 0.08], "Ti84": [1.54, 0.76, -2.25], "Ti81": [-1.64, 0.78, -2.2], "Ti83": [-0.08, -1.87, -2.18], "Ti123": [-1.55, 2.52, 0.2], "Ti126": [3.04, -0.05, 0.09], "Ti125": [1.46, -2.68, 0.16], "Ti122": [1.41, -0.84, 2.63], "Ti138": [-3.12, -0.02, 0.12], "Ti121": [-1.59, -2.69, 0.12], "Hf156": [-1.44, -0.8, 2.9]}}}, "other_minima_without_the_electronic_search": {"r²SCAN": [{"eV_higher": 0.1, "bonded_to": "two N and two O"}, {"eV_higher": 0.25, "bonded_to": "two N and two O"}, {"eV_higher": 1.16, "bonded_to": "three Ti and two N"}]}, "electrons": {"HSE06": {"oxide_edges_nearest_the_defect_in_the_clean_stack_eV": {"valence": -5.24, "conduction": 0.32}, "bader_charges": {"Al375": 1.61, "O363": -1.55, "N105": -2.04, "N101": -2.04, "O361": -1.52, "Ti123": 1.45}, "their_changes_from_the_clean_stack": {"O363": -0.11, "N105": -0.12, "N101": -0.1, "O361": -0.11, "Ti123": -0.35}, "shift_of_the_oxide's_bands_eV_by_distance_from_that_interface": {"4 Å": 0.03, "6 Å": 0.04, "9 Å": 0.04, "12 Å": 0.04, "14 Å": 0.03}}, "LAK": {"oxide_edges_nearest_the_defect_in_the_clean_stack_eV": {"valence": -4.46, "conduction": 0.12}, "bader_charges": {"Al375": 1.53, "O363": -1.54, "N105": -2.07, "N101": -2.07, "O361": -1.51, "Ti123": 1.47}, "their_changes_from_the_clean_stack": {"O363": -0.11, "N105": -0.11, "N101": -0.1, "O361": -0.1, "Ti123": -0.34}, "spin_on_the_near_atoms_muB": 0.03, "shift_of_the_oxide's_bands_eV_by_distance_from_that_interface": {"4 Å": 0.02, "6 Å": 0.03, "9 Å": 0.03, "12 Å": 0.03, "14 Å": 0.02}}, "r²SCAN": {"oxide_edges_nearest_the_defect_in_the_clean_stack_eV": {"valence": -4.3, "conduction": 0.15}, "bader_charges": {"Al375": 1.6, "O363": -1.53, "N105": -2.02, "N101": -2.01, "O361": -1.5, "Ti123": 1.43}, "their_changes_from_the_clean_stack": {"O363": -0.12, "N105": -0.13, "N101": -0.11, "O361": -0.11, "Ti123": -0.34}, "spin_on_the_near_atoms_muB": 0.0, "shift_of_the_oxide's_bands_eV_by_distance_from_that_interface": {"4 Å": 0.02, "6 Å": 0.02, "9 Å": 0.03, "12 Å": 0.03, "14 Å": 0.02}}, "PBEsol": {"oxide_edges_nearest_the_defect_in_the_clean_stack_eV": {"valence": -3.78, "conduction": 0.09}, "bader_charges": {"Al375": 1.62, "O363": -1.48, "N105": -1.92, "N101": -1.91, "O361": -1.44, "Ti123": 1.36}, "their_changes_from_the_clean_stack": {"O363": -0.13, "N105": -0.14, "N101": -0.12, "O361": -0.12, "Ti123": -0.32}, "spin_on_the_near_atoms_muB": 0.0, "shift_of_the_oxide's_bands_eV_by_distance_from_that_interface": {"4 Å": 0.01, "6 Å": 0.01, "9 Å": 0.02, "12 Å": 0.02, "14 Å": 0.02}}}, "run_times": ["search of the defect's forms with the learned potential PET-MAD (374 atoms): 683 s on 16 vCPUs (Intel Xeon).", "relaxation with r²SCAN, 8 runs (374 atoms): 123 to 1,016 s each on 32 vCPUs (AMD EPYC, Intel Xeon).", "single point with r²SCAN, 4 runs (374 atoms): 529 to 1,988 s each on 32 vCPUs (AMD EPYC, Intel Xeon).", "relaxations with a learned potential, and not DFT (374 atoms): 13 s on one shared H100.", "single point with HSE06, 3 runs (374 atoms): 136 to 2,319 s each on one H200.", "single point with LAK, 2 runs (374 atoms): 1,137 to 3,170 s each on 32 vCPUs (AMD EPYC).", "single point with PBEsol, 2 runs (374 atoms): 508 to 1,219 s each on 32 vCPUs (AMD EPYC, Intel Xeon)."]}